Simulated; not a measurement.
{"formula": "Ba2LuRuO6", "space_group": "Fm-3m", "property": "infrared spectrum", "method": {"name": "r²SCAN, from the harmonic vibrations at Γ and the Born charges, with those charges from Berry phases, and with the electronic permittivity in HSE06", "program": "dft", "known_error": "In our tests of r²SCAN on 200 measured infrared and Raman lines of 41 crystals, half of the frequencies were within 1.6% and nine in ten within 7%, soft ones worst, but no intensity was compared with a measurement; none of those tests was on a magnet."}, "notes": ["In our tests HSE06's electronic permittivity was 5% below the measured one in MnO, and 7 to 25% below PBEsol+U's in four oxides.", "By symmetry, the optical modes are A1g + Eg + 2T2g, seen in Raman spectra alone; 4T1u, seen in infrared spectra alone; and T1g + T2u, seen in neither.", "Only a few kinds of bond are examined in naming a mode's motion, so it may also stretch others.", "The magnetic order has less symmetry than the atoms, and the modes are averaged over its domains, so any splitting that it causes is left out.", "The lines are at their harmonic, transverse frequencies. Stability away from Γ wasn't calculated. Intensities are areas, averaged over directions and for a mole of the formula as it's written. A relative one has the largest as 100, and is null where symmetry forbids the line. Only the main shares of the kinetic energy are given.", "The remaining notes are on the crystal's structure and ground state.", "r²SCAN can choose the wrong magnetic order, or give one to a crystal that really has none."], "caution": "The crystal's structure or ground state is in some doubt; see the notes after the results.", "values": {"infrared_active_lines": 4, "strongest_line_cm-1": 533, "its_intensity_km_per_mol": 6501, "total_intensity_km_per_mol": 12844, "highest_polar_longitudinal_frequency_cm-1": 715, "lines": [{"frequency_cm-1": 96, "symmetry": "T1g", "relative_intensity": null, "raman_active": false, "kinetic_energy": "O 100%"}, {"frequency_cm-1": 110, "symmetry": "T2g", "relative_intensity": null, "raman_active": true, "kinetic_energy": "Ba 100%"}, {"frequency_cm-1": 117, "symmetry": "T1u", "relative_intensity": 8, "raman_active": false, "kinetic_energy": "Ba 57%, Lu 22%"}, {"frequency_cm-1": 187, "symmetry": "T1u", "relative_intensity": 45, "raman_active": false, "kinetic_energy": "Lu 50%, O 37%"}, {"frequency_cm-1": 265, "symmetry": "T2u", "relative_intensity": null, "raman_active": false, "kinetic_energy": "O 100%"}, {"frequency_cm-1": 349, "symmetry": "T1u", "relative_intensity": 45, "raman_active": false, "kinetic_energy": "Ru 54%, O 44%"}, {"frequency_cm-1": 372, "symmetry": "T2g", "relative_intensity": null, "raman_active": true, "kinetic_energy": "O 100%"}, {"frequency_cm-1": 533, "symmetry": "T1u", "relative_intensity": 100, "raman_active": false, "kinetic_energy": "O 94%", "motion": "stretches Ru–O"}, {"frequency_cm-1": 559, "symmetry": "Eg", "relative_intensity": null, "raman_active": true, "kinetic_energy": "O 100%", "motion": "stretches Ru–O"}, {"frequency_cm-1": 763, "symmetry": "A1g", "relative_intensity": null, "raman_active": true, "kinetic_energy": "O 100%", "motion": "stretches Ru–O"}]}, "structure": {"cell": {"a": 8.281}, "sites": [["Ba", "8c", 0.25, 0.25, 0.25], ["Lu", "4a", 0, 0, 0], ["Ru", "4b", 0.5, 0.5, 0.5], ["O", "24e", 0.2633, 0, 0]], "relaxed_in": "r²SCAN", "starting_structure": "a measured one from the Crystallography Open Database"}, "ground_state": {"method": "r²SCAN", "program": "dft", "energy_above_hull_meV_per_atom": 0, "magnetic_order": "antiferromagnetic"}, "notes_on_the_results": {"notes": ["The Born charges, as means over directions and each element's atoms, are 2.75 for Ba, 5.44 for Lu, 6.03 for Ru and −2.83 for O. A line's dipole needn't follow from the mean Born charges, since their principal values run from −4.83 to −1.82 for O. A flat surface's strongest phonon polariton, at which the permittivity is −1, lies at 684 cm⁻¹.", "The remaining notes are on the crystal's structure and ground state.", "Without a U, the gap in r²SCAN of a compound with moments on an open d shell can be several times too narrow.", "The ground state leaves out spin–orbit coupling, which is strong on Ru, and can change or remove the moments, and with them the order and any gap."]}, "run_times": {"this_property": ["r²SCAN finite-difference Γ-point phonons with their ground state (20 atoms, 96 k-points, spin-polarised): 2.7 min on 16 vCPUs (AMD EPYC).", "r²SCAN single point with Berry-phase polarisation, 13 runs (20 atoms, 245 k-points, spin-polarised): 19 to 82 s each on 16 vCPUs, summing to 7.8 min.", "HSE06 single point (20 atoms, 36 k-points, spin-polarised): 26 s on 16 vCPUs (AMD EPYC).", "HSE06 DFPT permittivity and Born charges with their ground state (20 atoms, 36 k-points, further k-points of its own for the field's response, spin-polarised): 4.7 min on 32 vCPUs (AMD EPYC).", "Together these used 5.4 vCPU-hours."]}}